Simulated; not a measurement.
{"formula": "BaIrO3", "space_group": "R-3m", "property": "band gap", "method": {"name": "HSE06, without phonons or spin–orbit coupling", "program": "dft", "known_error": "In our tests HSE06 left no gap in two magnets that are measured to have one of about 1 eV or more."}, "notes": ["The calculation keeps the crystal's symmetry, so it could miss a gap that needs orbitals or charges to order, or atoms to pair.", "Spin–orbit coupling, which is left out, can open a gap in a partly filled 4d or 5d shell.", "An atomic sphere holds only a third to three quarters of a 4d or 5d ion's spin.", "The remaining notes are on the crystal's structure and ground state.", "Without a U, r²SCAN can turn an insulating oxide or halide with moments into a metal.", "r²SCAN can give a metal moments that are too large, or that the real one lacks, and can choose the wrong order."], "caution": "The crystal's structure or ground state is in some doubt; see the notes after the results.", "values": {"band_gap_eV": 0.0, "sizes_of_the_largest_moments_within_atomic_spheres_μB": {"Ir": 0.37, "O": 0.12}}, "measured": ["Measured on BaIrO3 (9R, C2/m): optical gap 0.15 eV (single crystal, approximate, gap opening below the 180 K magnetic transition)."], "structure": {"cell": {"a": 5.782, "c": 21.794}, "sites": [["Ba", "3a", 0, 0, 0], ["Ba", "6c", 0, 0, 0.22], ["Ir", "3b", 0, 0, 0.5], ["Ir", "6c", 0, 0, 0.3846], ["O", "9e", 0.5, 0, 0], ["O", "18h", 0.1582, 0.8418, 0.5583]], "relaxed_in": "r²SCAN", "starting_structure": "a calculated one from the Alexandria database"}, "ground_state": {"method": "r²SCAN", "program": "dft", "energy_above_hull_meV_per_atom": 17, "band_gap_eV": 0.0, "band_gap_with_spin_orbit_eV": 0.0, "magnetic_order": "antiferromagnetic", "kind_of_order_is_decided_in_this_method": false}, "notes_on_the_results": {"notes": ["The remaining notes are on the crystal's structure and ground state.", "The crystal lies 17 meV per atom above another structure of this formula, one from our own calculations in space group Pnma.", "Another structure of this formula, a measured one (COD 4124001) in space group C2/m, lies 6 meV per atom below the crystal.", "The magnetic order is undecided, since the lowest states are too close to rank with confidence.", "The Ir ions lie on a symmetry axis and, by a rough count from the net moment, may have their d level partly filled. Uniform strains that split it led to no clearly lower state, but no run started from a Jahn–Teller distortion that alternates from ion to ion. So r²SCAN could have missed a gap that needs such a distortion, or an order of the orbitals or charges.", "Spin–orbit coupling takes the ground state's largest spin moment from 0.26 to 0.06 μB."]}, "run_times": {"this_property": ["HSE06 single point with band energies, 2 runs (30 atoms, 49 k-points, bands at 5 k-points, spin-polarised): 96 s to 2.4 min each on 32 vCPUs (AMD EPYC).", "PBEsol+U single point, 6 runs (30 atoms, 16 k-points, spin-polarised): 13 to 34 s each on 4 vCPUs (AMD EPYC), summing to 2.6 min.", "PBEsol+U search for the lowest filling of the orbitals (30 atoms, 16 k-points, spin-polarised, light settings): 2.6 min on 4 vCPUs (AMD EPYC).", "Together these used 2.5 vCPU-hours."]}}